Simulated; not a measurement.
{"material": "amorphous P₀.₈Dy₀.₂O₁.₆₇N₀.₄₂ on GaN", "family": "amorphous insulators on GaN and silicon carbide", "design": {"channel": "GaN", "host": "P", "guest": "Dy", "share": 0.2, "nitrogen": 0.2}, "what": "one periodic stack of amorphous P₀.₈Dy₀.₂O₁.₆₇N₀.₄₂ and GaN(0001), with two interfaces", "formula": "Dy8Ga120H18N138O74P32", "method": "Quenched from the melt with the learned potential PET-MAD, and partly relaxed in r²SCAN (our DFT code) with the channel's inner planes held. The barriers use this stack's line-up, HSE06 edges for the channel, and dielectric-dependent PBE0 edges for the vibrating glass. The channel is two mirrored halves, whose backs are capped with hydrogen and face each other across a gap.", "check_against_measurements": {"summary": "Barriers for holes were compared with 18 photoemission values from three groups, mostly of simple oxides on GaN. A change of insulator within one group's values was 0.63 eV off, against 1.03 eV for predicting no change, but among the metal oxides alone it was hardly better than predicting no change. Barriers for electrons failed the same check (1.6 eV off, no better than no change), and oxynitrides, the interface's own dipole and the other properties are unchecked.", "properties": {"barrier for holes": {"bar": "missed, with an error in a change of 0.63 eV, where 0.5 was allowed and predicting no change gives 1.03", "least_change_taken_as_resolved": "0.65 eV"}}, "failed": {"barrier for electrons": "an error in a change of 1.63 eV, against a bar of 0.50 and 1.60 for predicting no change"}}, "known_limit": "Against 12 measured cases on GaN and SiC, ten of this method's conduction edges were within about 0.8 eV, as often high as low. MgO's was about 3 eV too low, and that of an oxide of Al and Ti 1.5 eV too high. So a change in the barrier for electrons between insulators was no better than predicting none. Where our DFT code holds a lanthanide's 4f shell in the core, it uses pslibrary's PAW files with an added f projector. That projector was set by agreement with VASP, so a repeat in VASP isn't wholly independent.", "caveats": ["The learned potential treated Dy as Y. DFT has Dy with its 4f shell in the core, so the edges leave out any 4f levels.", "By our own rule, a cell is partly crystallised if its cations' strongest Bragg peak is over half a perfect crystal's. Glassy ones have 0.15 to 0.4 of it, and some lie between.", "The hybrid's gaps of these glasses can miss those of real films by about 2 eV either way. Silica's is 9.9 eV against a measured 8.9 (Afanas'ev and Stesmans, 2000), and MgO's barriers on GaN are 2.3 eV for holes and 0.1 for electrons, against a measured 1.2 and 2.8 (Supardan and colleagues, 2019)."], "quench_ps": 13.8, "partly_crystallised": false, "strongest_bragg_peak_of_the_cations": 0.263, "barriers_ev": {"electrons": 4.097, "holes": 0.794}, "r2scan_gap_at_one_k_point_ev": 0.036, "largest_force_left_ev_angstrom": 0.496, "structure_from_learned_potential": {"lattice_angstrom": [[9.567, 5.524, 0.0], [-9.567, 5.524, 0.0], [0.0, 0.0, 51.373]], "sites_fractional": [["Ga", 0.0071, 0.5006, 0.5437], ["Ga", 0.1692, 0.8377, 0.544], ["Ga", 0.0, 0.0003, 0.5388], ["Ga", 0.1739, 0.3272, 0.5514], ["Ga", 0.3351, 0.6733, 0.5462], ["Ga", 0.3365, 0.1822, 0.5448], ["Ga", 0.4919, 0.4893, 0.5474], ["Ga", 0.6676, 0.8277, 0.5448], ["Ga", 0.4998, 0.002, 0.5442], ["Ga", 0.6712, 0.3306, 0.5463], ["Ga", 0.8298, 0.6617, 0.5424], ["Ga", 0.8344, 0.1593, 0.5475], ["N", 0.1692, 0.6716, 0.5322], ["N", 0.3338, 0.0095, 0.5334], ["N", 0.1641, 0.1652, 0.5322], ["N", 0.331, 0.5027, 0.5355], ["N", 0.5039, 0.8352, 0.5338], ["N", 0.5118, 0.3366, 0.533], ["N", 0.6612, 0.6593, 0.5328], ["N", 0.8319, 0.9964, 0.5328], ["N", 0.6714, 0.1656, 0.5344], ["N", 0.8368, 0.4969, 0.5339], ["N", 0.9988, 0.8313, 0.5335], ["N", 0.0031, 0.3288, 0.5357], ["Ga", 0.1675, 0.667, 0.4947], ["Ga", 0.3336, 0.0021, 0.4952], ["Ga", 0.1682, 0.169, 0.4944], ["Ga", 0.3326, 0.4999, 0.4966], ["Ga", 0.4999, 0.8327, 0.4954], ["Ga", 0.5024, 0.3347, 0.4952], ["Ga", 0.6645, 0.6651, 0.4951], ["Ga", 0.8316, 0.0, 0.4944], ["Ga", 0.6678, 0.1671, 0.4957], ["Ga", 0.8333, 0.4982, 0.4951], ["Ga", 0.0004, 0.8322, 0.4942], ["Ga", 0.0012, 0.3316, 0.4966], ["N", 0.0, 0.5, 0.4831], ["N", 0.1667, 0.8333, 0.4831], ["N", 0.0, 0.0, 0.4831], ["N", 0.1667, 0.3333, 0.4831], ["N", 0.3333, 0.6667, 0.4831], ["N", 0.3333, 0.1667, 0.4831], ["N", 0.5, 0.5, 0.4831], ["N", 0.6667, 0.8333, 0.4831], ["N", 0.5, 0.0, 0.4831], ["N", 0.6667, 0.3333, 0.4831], ["N", 0.8333, 0.6667, 0.4831], ["N", 0.8333, 0.1667, 0.4831], ["Ga", 0.0, 0.5, 0.445], ["Ga", 0.1667, 0.8333, 0.445], ["Ga", 0.0, 0.0, 0.445], ["Ga", 0.1667, 0.3333, 0.445], ["Ga", 0.3333, 0.6667, 0.445], ["Ga", 0.3333, 0.1667, 0.445], ["Ga", 0.5, 0.5, 0.445], ["Ga", 0.6667, 0.8333, 0.445], ["Ga", 0.5, 0.0, 0.445], ["Ga", 0.6667, 0.3333, 0.445], ["Ga", 0.8333, 0.6667, 0.445], ["Ga", 0.8333, 0.1667, 0.445], ["N", 0.1667, 0.6667, 0.4326], ["N", 0.3333, 1.0, 0.4326], ["N", 0.1667, 0.1667, 0.4326], ["N", 0.3333, 0.5, 0.4326], ["N", 0.5, 0.8333, 0.4326], ["N", 0.5, 0.3333, 0.4326], ["N", 0.6667, 0.6667, 0.4326], ["N", 0.8333, 1.0, 0.4326], ["N", 0.6667, 0.1667, 0.4326], ["N", 0.8333, 0.5, 0.4326], ["N", 0.0, 0.8333, 0.4326], ["N", 1.0, 0.3333, 0.4326], ["Ga", 0.1667, 0.6667, 0.3945], ["Ga", 0.3333, 1.0, 0.3945], ["Ga", 0.1667, 0.1667, 0.3945], ["Ga", 0.3333, 0.5, 0.3945], ["Ga", 0.5, 0.8333, 0.3945], ["Ga", 0.5, 0.3333, 0.3945], ["Ga", 0.6667, 0.6667, 0.3945], ["Ga", 0.8333, 1.0, 0.3945], ["Ga", 0.6667, 0.1667, 0.3945], ["Ga", 0.8333, 0.5, 0.3945], ["Ga", 0.0, 0.8333, 0.3945], ["Ga", 1.0, 0.3333, 0.3945], ["N", 0.0, 0.5, 0.382], ["N", 0.1667, 0.8333, 0.382], ["N", 0.0, 0.0, 0.382], ["N", 0.1667, 0.3333, 0.382], ["N", 0.3333, 0.6667, 0.382], ["N", 0.3333, 0.1667, 0.382], ["N", 0.5, 0.5, 0.382], ["N", 0.6667, 0.8333, 0.382], ["N", 0.5, 0.0, 0.382], ["N", 0.6667, 0.3333, 0.382], ["N", 0.8333, 0.6667, 0.382], ["N", 0.8333, 0.1667, 0.382], ["Ga", 0.0, 0.5, 0.3439], ["Ga", 0.1667, 0.8333, 0.3439], ["Ga", 0.0, 0.0, 0.3439], ["Ga", 0.1667, 0.3333, 0.3439], ["Ga", 0.3333, 0.6667, 0.3439], ["Ga", 0.3333, 0.1667, 0.3439], ["Ga", 0.5, 0.5, 0.3439], ["Ga", 0.6667, 0.8333, 0.3439], ["Ga", 0.5, 0.0, 0.3439], ["Ga", 0.6667, 0.3333, 0.3439], ["Ga", 0.8333, 0.6667, 0.3439], ["Ga", 0.8333, 0.1667, 0.3439], ["N", 0.1667, 0.6667, 0.3315], ["N", 0.3333, 1.0, 0.3315], ["N", 0.1667, 0.1667, 0.3315], ["N", 0.3333, 0.5, 0.3315], ["N", 0.5, 0.8333, 0.3315], ["N", 0.5, 0.3333, 0.3315], ["N", 0.6667, 0.6667, 0.3315], ["N", 0.8333, 1.0, 0.3315], ["N", 0.6667, 0.1667, 0.3315], ["N", 0.8333, 0.5, 0.3315], ["N", 0.0, 0.8333, 0.3315], ["N", 1.0, 0.3333, 0.3315], ["H", 0.3333, 1.0, 0.3116], ["H", 0.1667, 0.1667, 0.3116], ["H", 0.3333, 0.5, 0.3116], ["H", 0.5, 0.8333, 0.3116], ["H", 0.6667, 0.6667, 0.3116], ["H", 0.6667, 0.1667, 0.3116], ["H", 0.8333, 0.5, 0.3116], ["H", 0.0, 0.8333, 0.3116], ["H", 1.0, 0.3333, 0.3116], ["Ga", 0.9951, 0.5, 0.0052], ["Ga", 0.1728, 0.842, 0.0001], ["Ga", 0.0088, 0.002, 0.9998], ["Ga", 0.1633, 0.3278, 0.0011], ["Ga", 0.3168, 0.6582, 0.998], ["Ga", 0.3366, 0.1683, 0.0034], ["Ga", 0.4993, 0.4973, 0.0005], ["Ga", 0.6694, 0.8366, 0.9984], ["Ga", 0.5093, 0.0034, 0.9997], ["Ga", 0.6644, 0.3335, 0.0026], ["Ga", 0.8388, 0.6668, 0.9973], ["Ga", 0.8396, 0.1707, 0.0021], ["N", 0.1646, 0.6715, 0.0127], ["N", 0.3433, 0.0026, 0.0131], ["N", 0.1686, 0.167, 0.0139], ["N", 0.3308, 0.5, 0.0103], ["N", 0.4941, 0.8257, 0.0095], ["N", 0.5001, 0.3359, 0.0148], ["N", 0.6697, 0.6687, 0.0093], ["N", 0.8386, 0.0016, 0.0113], ["N", 0.673, 0.1696, 0.0129], ["N", 0.8278, 0.502, 0.0134], ["N", 0.0007, 0.8321, 0.0117], ["N", 0.0021, 0.334, 0.0141], ["Ga", 0.1679, 0.6688, 0.0511], ["Ga", 0.3348, 0.0, 0.0511], ["Ga", 0.1665, 0.1664, 0.0515], ["Ga", 0.3331, 0.5003, 0.0502], ["Ga", 0.4989, 0.8319, 0.0497], ["Ga", 0.4998, 0.3337, 0.052], ["Ga", 0.668, 0.6672, 0.0496], ["Ga", 0.8345, 0.9999, 0.0505], ["Ga", 0.6672, 0.1669, 0.0513], ["Ga", 0.8317, 0.501, 0.0514], ["Ga", 0.9998, 0.8326, 0.0502], ["Ga", 0.0003, 0.3325, 0.0519], ["N", 0.0, 0.5, 0.063], ["N", 0.1667, 0.8333, 0.063], ["N", 0.0, 0.0, 0.063], ["N", 0.1667, 0.3333, 0.063], ["N", 0.3333, 0.6667, 0.063], ["N", 0.3333, 0.1667, 0.063], ["N", 0.5, 0.5, 0.063], ["N", 0.6667, 0.8333, 0.063], ["N", 0.5, 0.0, 0.063], ["N", 0.6667, 0.3333, 0.063], ["N", 0.8333, 0.6667, 0.063], ["N", 0.8333, 0.1667, 0.063], ["Ga", 0.0, 0.5, 0.1011], ["Ga", 0.1667, 0.8333, 0.1011], ["Ga", 0.0, 0.0, 0.1011], ["Ga", 0.1667, 0.3333, 0.1011], ["Ga", 0.3333, 0.6667, 0.1011], ["Ga", 0.3333, 0.1667, 0.1011], ["Ga", 0.5, 0.5, 0.1011], ["Ga", 0.6667, 0.8333, 0.1011], ["Ga", 0.5, 0.0, 0.1011], ["Ga", 0.6667, 0.3333, 0.1011], ["Ga", 0.8333, 0.6667, 0.1011], ["Ga", 0.8333, 0.1667, 0.1011], ["N", 0.1667, 0.6667, 0.1136], ["N", 0.3333, 1.0, 0.1136], ["N", 0.1667, 0.1667, 0.1136], ["N", 0.3333, 0.5, 0.1136], ["N", 0.5, 0.8333, 0.1136], ["N", 0.5, 0.3333, 0.1136], ["N", 0.6667, 0.6667, 0.1136], ["N", 0.8333, 1.0, 0.1136], ["N", 0.6667, 0.1667, 0.1136], ["N", 0.8333, 0.5, 0.1136], ["N", 0.0, 0.8333, 0.1136], ["N", 1.0, 0.3333, 0.1136], ["Ga", 0.1667, 0.6667, 0.1517], ["Ga", 0.3333, 1.0, 0.1517], ["Ga", 0.1667, 0.1667, 0.1517], ["Ga", 0.3333, 0.5, 0.1517], ["Ga", 0.5, 0.8333, 0.1517], ["Ga", 0.5, 0.3333, 0.1517], ["Ga", 0.6667, 0.6667, 0.1517], ["Ga", 0.8333, 1.0, 0.1517], ["Ga", 0.6667, 0.1667, 0.1517], ["Ga", 0.8333, 0.5, 0.1517], ["Ga", 0.0, 0.8333, 0.1517], ["Ga", 1.0, 0.3333, 0.1517], ["N", 0.0, 0.5, 0.1641], ["N", 0.1667, 0.8333, 0.1641], ["N", 0.0, 0.0, 0.1641], ["N", 0.1667, 0.3333, 0.1641], ["N", 0.3333, 0.6667, 0.1641], ["N", 0.3333, 0.1667, 0.1641], ["N", 0.5, 0.5, 0.1641], ["N", 0.6667, 0.8333, 0.1641], ["N", 0.5, 0.0, 0.1641], ["N", 0.6667, 0.3333, 0.1641], ["N", 0.8333, 0.6667, 0.1641], ["N", 0.8333, 0.1667, 0.1641], ["Ga", 0.0, 0.5, 0.2022], ["Ga", 0.1667, 0.8333, 0.2022], ["Ga", 0.0, 0.0, 0.2022], ["Ga", 0.1667, 0.3333, 0.2022], ["Ga", 0.3333, 0.6667, 0.2022], ["Ga", 0.3333, 0.1667, 0.2022], ["Ga", 0.5, 0.5, 0.2022], ["Ga", 0.6667, 0.8333, 0.2022], ["Ga", 0.5, 0.0, 0.2022], ["Ga", 0.6667, 0.3333, 0.2022], ["Ga", 0.8333, 0.6667, 0.2022], ["Ga", 0.8333, 0.1667, 0.2022], ["N", 0.1667, 0.6667, 0.2147], ["N", 0.3333, 1.0, 0.2147], ["N", 0.1667, 0.1667, 0.2147], ["N", 0.3333, 0.5, 0.2147], ["N", 0.5, 0.8333, 0.2147], ["N", 0.5, 0.3333, 0.2147], ["N", 0.6667, 0.6667, 0.2147], ["N", 0.8333, 1.0, 0.2147], ["N", 0.6667, 0.1667, 0.2147], ["N", 0.8333, 0.5, 0.2147], ["N", 0.0, 0.8333, 0.2147], ["N", 1.0, 0.3333, 0.2147], ["H", 0.3333, 1.0, 0.2345], ["H", 0.1667, 0.1667, 0.2345], ["H", 0.3333, 0.5, 0.2345], ["H", 0.5, 0.8333, 0.2345], ["H", 0.6667, 0.6667, 0.2345], ["H", 0.6667, 0.1667, 0.2345], ["H", 0.8333, 0.5, 0.2345], ["H", 0.0, 0.8333, 0.2345], ["H", 1.0, 0.3333, 0.2345], ["O", 0.7273, 0.4386, 0.7723], ["Dy", 0.1332, 0.9324, 0.8872], ["O", 0.6209, 0.1511, 0.6227], ["O", 0.1324, 0.5962, 0.6219], ["O", 0.6146, 0.3115, 0.9674], ["O", 0.0537, 0.887, 0.6838], ["O", 0.0502, 0.8506, 0.633], ["P", 0.4844, 0.3103, 0.9569], ["O", 0.7551, 0.0688, 0.5808], ["O", 0.9511, 0.7684, 0.9147], ["O", 0.9294, 0.4523, 0.8251], ["O", 0.6034, 0.3378, 0.8846], ["O", 0.7425, 0.1762, 0.8134], ["N", 0.3997, 0.0637, 0.7761], ["O", 0.3799, 0.5243, 0.6868], ["N", 0.382, 0.3099, 0.6533], ["P", 0.0959, 0.3225, 0.6562], ["P", 0.0112, 0.2513, 0.9433], ["O", 0.4817, 0.4434, 0.9649], ["Dy", 0.5009, 0.9455, 0.6469], ["O", 0.8214, 0.6594, 0.5793], ["P", 0.4591, 0.1378, 0.6935], ["P", 0.2764, 0.2307, 0.6763], ["O", 0.1762, 0.1631, 0.6131], ["O", 0.4899, 0.6922, 0.8959], ["N", 0.7228, 0.9764, 0.7848], ["O", 0.033, 0.1985, 0.5788], ["Dy", 0.8366, 0.4234, 0.684], ["O", 0.1806, 0.8475, 0.581], ["P", 0.0743, 0.5283, 0.9502], ["N", 0.3203, 0.1594, 0.697], ["O", 0.6576, 0.923, 0.6224], ["O", 0.2401, 0.4532, 0.6448], ["O", 0.6679, 0.0222, 0.7364], ["P", 0.4252, 0.8183, 0.8261], ["P", 0.546, 0.3568, 0.6566], ["O", 0.5594, 0.5975, 0.857], ["O", 0.3524, 0.7776, 0.8011], ["P", 0.7126, 0.9367, 0.7561], ["O", 0.9513, 0.643, 0.66], ["O", 0.0022, 0.3676, 0.6674], ["N", 0.527, 0.1408, 0.7208], ["P", 0.6586, 0.6466, 0.6502], ["O", 0.0293, 0.3313, 0.8518], ["O", 0.3137, 0.8398, 0.8959], ["O", 0.9575, 0.4625, 0.9705], ["P", 0.4881, 0.5675, 0.8847], ["N", 0.7394, 0.6692, 0.6223], ["O", 0.7523, 0.9239, 0.8734], ["P", 0.173, 0.5666, 0.5957], ["O", 0.8079, 0.4069, 0.6244], ["O", 0.8664, 0.6688, 0.9607], ["O", 0.2099, 0.0337, 0.925], ["N", 0.5801, 0.261, 0.674], ["P", 0.8051, 0.4306, 0.7489], ["O", 0.7054, 0.7722, 0.666], ["Dy", 0.1276, 0.3754, 0.8901], ["O", 0.6659, 0.3141, 0.5832], ["O", 0.7026, 0.8885, 0.9626], ["P", 0.6694, 0.295, 0.6128], ["O", 0.7579, 0.2631, 0.749], ["P", 0.3188, 0.8579, 0.5918], ["P", 0.4981, 0.1934, 0.8672], ["P", 0.6332, 0.4295, 0.9089], ["O", 0.3354, 0.3121, 0.57], ["O", 0.2208, 0.6045, 0.9627], ["O", 0.5312, 0.2537, 0.84], ["P", 0.0215, 0.8014, 0.6607], ["O", 0.6793, 0.0089, 0.922], ["O", 0.4917, 0.5863, 0.6401], ["P", 0.7111, 0.627, 0.8452], ["O", 0.216, 0.7301, 0.7385], ["O", 0.774, 0.212, 0.7019], ["N", 0.3414, 0.1718, 0.9656], ["O", 0.0429, 0.6316, 0.9345], ["P", 0.0553, 0.437, 0.83], ["O", 0.2122, 0.8987, 0.965], ["P", 0.3749, 0.5805, 0.6614], ["O", 0.5626, 0.1041, 0.8733], ["P", 0.8474, 0.932, 0.852], ["O", 0.0333, 0.5272, 0.5799], ["O", 0.0209, 0.1762, 0.9197], ["N", 0.3643, 0.7642, 0.8537], ["O", 0.8489, 0.0325, 0.8291], ["O", 0.3275, 0.8828, 0.6205], ["O", 0.5858, 0.0333, 0.9652], ["Dy", 0.9493, 0.6291, 0.6143], ["O", 0.9069, 0.0098, 0.6102], ["Dy", 0.7078, 0.3653, 0.8125], ["O", 0.4507, 0.9748, 0.5791], ["O", 0.6764, 0.5472, 0.8202], ["Dy", 0.3657, 0.3847, 0.6106], ["N", 0.4884, 0.1533, 0.7853], ["O", 0.1683, 0.5827, 0.8826], ["O", 0.0371, 0.5677, 0.7046], ["P", 0.0795, 0.6107, 0.7324], ["O", 0.5031, 0.3169, 0.9265], ["N", 0.1314, 0.223, 0.6732], ["P", 0.7023, 0.6757, 0.5932], ["O", 0.2146, 0.4548, 0.5917], ["O", 0.3466, 0.4368, 0.8831], ["O", 0.3465, 0.1286, 0.8749], ["Dy", 0.5527, 0.9123, 0.8847], ["P", 0.7496, 0.9584, 0.5993], ["O", 0.3803, 0.7167, 0.6573], ["O", 0.587, 0.5406, 0.9034], ["P", 0.677, 0.1631, 0.7251], ["P", 0.2032, 0.0251, 0.9539], ["O", 0.4117, 0.0007, 0.6785], ["O", 0.7802, 0.7882, 0.8364], ["O", 0.9944, 0.9776, 0.8604], ["N", 0.3083, 0.7072, 0.5832], ["N", 0.0457, 0.4008, 0.9311], ["P", 0.6942, 0.0117, 0.9506], ["O", 0.5572, 0.3385, 0.6237], ["O", 0.5573, 0.5525, 0.5841], ["N", 0.7104, 0.8192, 0.5817], ["O", 0.8509, 0.1567, 0.9586], ["N", 0.9704, 0.5211, 0.7539], ["P", 0.0422, 0.1582, 0.6069], ["P", 0.237, 0.7351, 0.8737], ["O", 0.1074, 0.2758, 0.9664], ["O", 0.1325, 0.7718, 0.862], ["N", 0.7777, 0.4975, 0.9216], ["O", 0.0683, 0.0142, 0.9651], ["O", 0.0209, 0.2507, 0.6283], ["N", 0.6547, 0.513, 0.6636], ["P", 0.9006, 0.6452, 0.9325], ["P", 0.7194, 0.0313, 0.8139], ["O", 0.7613, 0.4533, 0.7221], ["O", 0.7931, 0.606, 0.8652], ["N", 0.5854, 0.9217, 0.8301]]}, "structure_after_r2scan": {"lattice_angstrom": [[9.567, 5.524, 0.0], [-9.567, 5.524, 0.0], [0.0, 0.0, 51.373]], "sites_fractional": [["Ga", 0.0072, 0.5, 0.5446], ["Ga", 0.1662, 0.8365, 0.5443], ["Ga", 0.002, 0.9969, 0.5463], ["Ga", 0.1704, 0.3233, 0.5504], ["Ga", 0.3351, 0.6741, 0.5468], ["Ga", 0.3327, 0.1797, 0.5451], ["Ga", 0.4907, 0.4876, 0.5478], ["Ga", 0.6711, 0.8292, 0.546], ["Ga", 0.4994, 0.0019, 0.5446], ["Ga", 0.6697, 0.3296, 0.5457], ["Ga", 0.8312, 0.6618, 0.5429], ["Ga", 0.8339, 0.1562, 0.5476], ["N", 0.1696, 0.671, 0.5327], ["N", 0.3325, 0.0075, 0.5335], ["N", 0.1615, 0.1633, 0.5323], ["N", 0.3301, 0.5026, 0.536], ["N", 0.5047, 0.8349, 0.5345], ["N", 0.5091, 0.335, 0.533], ["N", 0.6613, 0.6591, 0.5335], ["N", 0.8343, 0.9951, 0.5333], ["N", 0.6706, 0.1643, 0.5343], ["N", 0.8367, 0.496, 0.5341], ["N", 0.998, 0.8283, 0.533], ["N", 0.0011, 0.3282, 0.5355], ["Ga", 0.1674, 0.6673, 0.495], ["Ga", 0.333, 0.0019, 0.4954], ["Ga", 0.1657, 0.1668, 0.4951], ["Ga", 0.3322, 0.4997, 0.4968], ["Ga", 0.5007, 0.8329, 0.4958], ["Ga", 0.5013, 0.3342, 0.4953], ["Ga", 0.6648, 0.6654, 0.4955], ["Ga", 0.8337, 0.9998, 0.4955], ["Ga", 0.6679, 0.1666, 0.4958], ["Ga", 0.8338, 0.499, 0.4954], ["Ga", 0.0002, 0.8338, 0.4949], ["Ga", 0.0006, 0.3315, 0.4966], ["N", 0.0, 0.5, 0.4831], ["N", 0.1667, 0.8333, 0.4831], ["N", 0.0, 0.0, 0.4831], ["N", 0.1667, 0.3333, 0.4831], ["N", 0.3333, 0.6667, 0.4831], ["N", 0.3333, 0.1667, 0.4831], ["N", 0.5, 0.5, 0.4831], ["N", 0.6667, 0.8333, 0.4831], ["N", 0.5, 0.0, 0.4831], ["N", 0.6667, 0.3333, 0.4831], ["N", 0.8333, 0.6667, 0.4831], ["N", 0.8333, 0.1667, 0.4831], ["Ga", 0.0, 0.5, 0.445], ["Ga", 0.1667, 0.8333, 0.445], ["Ga", 0.0, 0.0, 0.445], ["Ga", 0.1667, 0.3333, 0.445], ["Ga", 0.3333, 0.6667, 0.445], ["Ga", 0.3333, 0.1667, 0.445], ["Ga", 0.5, 0.5, 0.445], ["Ga", 0.6667, 0.8333, 0.445], ["Ga", 0.5, 0.0, 0.445], ["Ga", 0.6667, 0.3333, 0.445], ["Ga", 0.8333, 0.6667, 0.445], ["Ga", 0.8333, 0.1667, 0.445], ["N", 0.1667, 0.6667, 0.4326], ["N", 0.3333, 1.0, 0.4326], ["N", 0.1667, 0.1667, 0.4326], ["N", 0.3333, 0.5, 0.4326], ["N", 0.5, 0.8333, 0.4326], ["N", 0.5, 0.3333, 0.4326], ["N", 0.6667, 0.6667, 0.4326], ["N", 0.8333, 1.0, 0.4326], ["N", 0.6667, 0.1667, 0.4326], ["N", 0.8333, 0.5, 0.4326], ["N", 0.0, 0.8333, 0.4326], ["N", 1.0, 0.3333, 0.4326], ["Ga", 0.1667, 0.6667, 0.3945], ["Ga", 0.3333, 1.0, 0.3945], ["Ga", 0.1667, 0.1667, 0.3945], ["Ga", 0.3333, 0.5, 0.3945], ["Ga", 0.5, 0.8333, 0.3945], ["Ga", 0.5, 0.3333, 0.3945], ["Ga", 0.6667, 0.6667, 0.3945], ["Ga", 0.8333, 1.0, 0.3945], ["Ga", 0.6667, 0.1667, 0.3945], ["Ga", 0.8333, 0.5, 0.3945], ["Ga", 0.0, 0.8333, 0.3945], ["Ga", 1.0, 0.3333, 0.3945], ["N", 0.0, 0.5, 0.382], ["N", 0.1667, 0.8333, 0.382], ["N", 0.0, 0.0, 0.382], ["N", 0.1667, 0.3333, 0.382], ["N", 0.3333, 0.6667, 0.382], ["N", 0.3333, 0.1667, 0.382], ["N", 0.5, 0.5, 0.382], ["N", 0.6667, 0.8333, 0.382], ["N", 0.5, 0.0, 0.382], ["N", 0.6667, 0.3333, 0.382], ["N", 0.8333, 0.6667, 0.382], ["N", 0.8333, 0.1667, 0.382], ["Ga", 0.0, 0.5, 0.3439], ["Ga", 0.1667, 0.8333, 0.3439], ["Ga", 0.0, 0.0, 0.3439], ["Ga", 0.1667, 0.3333, 0.3439], ["Ga", 0.3333, 0.6667, 0.3439], ["Ga", 0.3333, 0.1667, 0.3439], ["Ga", 0.5, 0.5, 0.3439], ["Ga", 0.6667, 0.8333, 0.3439], ["Ga", 0.5, 0.0, 0.3439], ["Ga", 0.6667, 0.3333, 0.3439], ["Ga", 0.8333, 0.6667, 0.3439], ["Ga", 0.8333, 0.1667, 0.3439], ["N", 0.1667, 0.6667, 0.3315], ["N", 0.3333, 1.0, 0.3315], ["N", 0.1667, 0.1667, 0.3315], ["N", 0.3333, 0.5, 0.3315], ["N", 0.5, 0.8333, 0.3315], ["N", 0.5, 0.3333, 0.3315], ["N", 0.6667, 0.6667, 0.3315], ["N", 0.8333, 1.0, 0.3315], ["N", 0.6667, 0.1667, 0.3315], ["N", 0.8333, 0.5, 0.3315], ["N", 0.0, 0.8333, 0.3315], ["N", 1.0, 0.3333, 0.3315], ["H", 0.3333, 1.0, 0.3116], ["H", 0.1667, 0.1667, 0.3116], ["H", 0.3333, 0.5, 0.3116], ["H", 0.5, 0.8333, 0.3116], ["H", 0.6667, 0.6667, 0.3116], ["H", 0.6667, 0.1667, 0.3116], ["H", 0.8333, 0.5, 0.3116], ["H", 0.0, 0.8333, 0.3116], ["H", 1.0, 0.3333, 0.3116], ["Ga", 0.9932, 0.5001, 0.0053], ["Ga", 0.171, 0.8416, 0.9999], ["Ga", 0.0068, 0.0017, 0.9996], ["Ga", 0.1603, 0.3274, 0.0007], ["Ga", 0.3157, 0.659, 0.9973], ["Ga", 0.335, 0.1686, 0.0032], ["Ga", 0.4972, 0.4973, 0.0002], ["Ga", 0.667, 0.8368, 0.9983], ["Ga", 0.5063, 0.003, 0.9998], ["Ga", 0.6631, 0.3338, 0.0021], ["Ga", 0.8363, 0.6668, 0.9975], ["Ga", 0.8374, 0.1707, 0.0013], ["N", 0.1632, 0.6715, 0.0126], ["N", 0.3409, 0.0027, 0.0131], ["N", 0.167, 0.1674, 0.0137], ["N", 0.3282, 0.4994, 0.0101], ["N", 0.4928, 0.8264, 0.0098], ["N", 0.4987, 0.3359, 0.0147], ["N", 0.6676, 0.6689, 0.0093], ["N", 0.8372, 0.0019, 0.0112], ["N", 0.6711, 0.1697, 0.0128], ["N", 0.8257, 0.502, 0.0136], ["N", 0.9994, 0.8321, 0.0118], ["N", 0.9997, 0.3336, 0.014], ["Ga", 0.1679, 0.6689, 0.051], ["Ga", 0.3347, 0.0, 0.051], ["Ga", 0.1664, 0.1666, 0.0513], ["Ga", 0.3327, 0.5003, 0.05], ["Ga", 0.4987, 0.8319, 0.0496], ["Ga", 0.4997, 0.3337, 0.0518], ["Ga", 0.6675, 0.6673, 0.0495], ["Ga", 0.8342, 0.9999, 0.0503], ["Ga", 0.6671, 0.1669, 0.051], ["Ga", 0.8311, 0.5009, 0.0514], ["Ga", 0.9996, 0.8326, 0.0502], ["Ga", 1.0, 0.3323, 0.0518], ["N", 0.0, 0.5, 0.063], ["N", 0.1667, 0.8333, 0.063], ["N", 0.0, 0.0, 0.063], ["N", 0.1667, 0.3333, 0.063], ["N", 0.3333, 0.6667, 0.063], ["N", 0.3333, 0.1667, 0.063], ["N", 0.5, 0.5, 0.063], ["N", 0.6667, 0.8333, 0.063], ["N", 0.5, 0.0, 0.063], ["N", 0.6667, 0.3333, 0.063], ["N", 0.8333, 0.6667, 0.063], ["N", 0.8333, 0.1667, 0.063], ["Ga", 0.0, 0.5, 0.1011], ["Ga", 0.1667, 0.8333, 0.1011], ["Ga", 0.0, 0.0, 0.1011], ["Ga", 0.1667, 0.3333, 0.1011], ["Ga", 0.3333, 0.6667, 0.1011], ["Ga", 0.3333, 0.1667, 0.1011], ["Ga", 0.5, 0.5, 0.1011], ["Ga", 0.6667, 0.8333, 0.1011], ["Ga", 0.5, 0.0, 0.1011], ["Ga", 0.6667, 0.3333, 0.1011], ["Ga", 0.8333, 0.6667, 0.1011], ["Ga", 0.8333, 0.1667, 0.1011], ["N", 0.1667, 0.6667, 0.1136], ["N", 0.3333, 1.0, 0.1136], ["N", 0.1667, 0.1667, 0.1136], ["N", 0.3333, 0.5, 0.1136], ["N", 0.5, 0.8333, 0.1136], ["N", 0.5, 0.3333, 0.1136], ["N", 0.6667, 0.6667, 0.1136], ["N", 0.8333, 1.0, 0.1136], ["N", 0.6667, 0.1667, 0.1136], ["N", 0.8333, 0.5, 0.1136], ["N", 0.0, 0.8333, 0.1136], ["N", 1.0, 0.3333, 0.1136], ["Ga", 0.1667, 0.6667, 0.1517], ["Ga", 0.3333, 1.0, 0.1517], ["Ga", 0.1667, 0.1667, 0.1517], ["Ga", 0.3333, 0.5, 0.1517], ["Ga", 0.5, 0.8333, 0.1517], ["Ga", 0.5, 0.3333, 0.1517], ["Ga", 0.6667, 0.6667, 0.1517], ["Ga", 0.8333, 1.0, 0.1517], ["Ga", 0.6667, 0.1667, 0.1517], ["Ga", 0.8333, 0.5, 0.1517], ["Ga", 0.0, 0.8333, 0.1517], ["Ga", 1.0, 0.3333, 0.1517], ["N", 0.0, 0.5, 0.1641], ["N", 0.1667, 0.8333, 0.1641], ["N", 0.0, 0.0, 0.1641], ["N", 0.1667, 0.3333, 0.1641], ["N", 0.3333, 0.6667, 0.1641], ["N", 0.3333, 0.1667, 0.1641], ["N", 0.5, 0.5, 0.1641], ["N", 0.6667, 0.8333, 0.1641], ["N", 0.5, 0.0, 0.1641], ["N", 0.6667, 0.3333, 0.1641], ["N", 0.8333, 0.6667, 0.1641], ["N", 0.8333, 0.1667, 0.1641], ["Ga", 0.0, 0.5, 0.2022], ["Ga", 0.1667, 0.8333, 0.2022], ["Ga", 0.0, 0.0, 0.2022], ["Ga", 0.1667, 0.3333, 0.2022], ["Ga", 0.3333, 0.6667, 0.2022], ["Ga", 0.3333, 0.1667, 0.2022], ["Ga", 0.5, 0.5, 0.2022], ["Ga", 0.6667, 0.8333, 0.2022], ["Ga", 0.5, 0.0, 0.2022], ["Ga", 0.6667, 0.3333, 0.2022], ["Ga", 0.8333, 0.6667, 0.2022], ["Ga", 0.8333, 0.1667, 0.2022], ["N", 0.1667, 0.6667, 0.2147], ["N", 0.3333, 1.0, 0.2147], ["N", 0.1667, 0.1667, 0.2147], ["N", 0.3333, 0.5, 0.2147], ["N", 0.5, 0.8333, 0.2147], ["N", 0.5, 0.3333, 0.2147], ["N", 0.6667, 0.6667, 0.2147], ["N", 0.8333, 1.0, 0.2147], ["N", 0.6667, 0.1667, 0.2147], ["N", 0.8333, 0.5, 0.2147], ["N", 0.0, 0.8333, 0.2147], ["N", 1.0, 0.3333, 0.2147], ["H", 0.3333, 1.0, 0.2345], ["H", 0.1667, 0.1667, 0.2345], ["H", 0.3333, 0.5, 0.2345], ["H", 0.5, 0.8333, 0.2345], ["H", 0.6667, 0.6667, 0.2345], ["H", 0.6667, 0.1667, 0.2345], ["H", 0.8333, 0.5, 0.2345], ["H", 0.0, 0.8333, 0.2345], ["H", 1.0, 0.3333, 0.2345], ["O", 0.6828, 0.4302, 0.7728], ["Dy", 0.1113, 0.9333, 0.8873], ["O", 0.6379, 0.1571, 0.6216], ["O", 0.1361, 0.6052, 0.6229], ["O", 0.6118, 0.3123, 0.9671], ["O", 0.0165, 0.8566, 0.6911], ["O", 0.0204, 0.8487, 0.6396], ["P", 0.4811, 0.3097, 0.9565], ["O", 0.7428, 0.0588, 0.5805], ["O", 0.9471, 0.7778, 0.9167], ["O", 0.8926, 0.4595, 0.8294], ["O", 0.5787, 0.3659, 0.8824], ["O", 0.7327, 0.1889, 0.8121], ["N", 0.3458, 0.0821, 0.7775], ["O", 0.389, 0.5416, 0.6901], ["N", 0.3726, 0.3009, 0.6529], ["P", 0.0976, 0.3376, 0.6577], ["P", 0.0023, 0.2503, 0.9431], ["O", 0.4774, 0.4417, 0.9649], ["Dy", 0.4983, 0.9635, 0.6469], ["O", 0.8226, 0.6585, 0.58], ["P", 0.4268, 0.1066, 0.6928], ["P", 0.2616, 0.2201, 0.6751], ["O", 0.1676, 0.1737, 0.614], ["O", 0.4807, 0.7114, 0.8987], ["N", 0.6856, 0.967, 0.7863], ["O", 0.0258, 0.22, 0.5807], ["Dy", 0.825, 0.4205, 0.6862], ["O", 0.1748, 0.8458, 0.5817], ["P", 0.0625, 0.527, 0.95], ["N", 0.2971, 0.1405, 0.6955], ["O", 0.6488, 0.9196, 0.6235], ["O", 0.2474, 0.4668, 0.6479], ["O", 0.6399, 0.0086, 0.7372], ["P", 0.4129, 0.8399, 0.8276], ["P", 0.5306, 0.3277, 0.6553], ["O", 0.5484, 0.61, 0.8609], ["O", 0.3451, 0.8134, 0.8023], ["P", 0.6524, 0.9077, 0.7585], ["O", 0.9365, 0.6327, 0.6626], ["O", 0.0046, 0.3818, 0.6697], ["N", 0.4967, 0.1218, 0.7205], ["P", 0.6661, 0.6229, 0.6516], ["O", 0.0048, 0.342, 0.8528], ["O", 0.3011, 0.8499, 0.8964], ["O", 0.9488, 0.4628, 0.9709], ["P", 0.4763, 0.584, 0.8884], ["N", 0.7329, 0.649, 0.6229], ["O", 0.746, 0.9476, 0.8735], ["P", 0.177, 0.5731, 0.5969], ["O", 0.8085, 0.417, 0.6221], ["O", 0.8562, 0.6662, 0.9611], ["O", 0.2046, 0.033, 0.9248], ["N", 0.5498, 0.2156, 0.6711], ["P", 0.764, 0.4138, 0.7508], ["O", 0.7546, 0.7478, 0.6683], ["Dy", 0.1121, 0.3803, 0.8898], ["O", 0.6583, 0.3114, 0.5823], ["O", 0.6938, 0.8879, 0.9625], ["P", 0.6734, 0.2976, 0.6114], ["O", 0.709, 0.2452, 0.7517], ["P", 0.3163, 0.8622, 0.5921], ["P", 0.4787, 0.2028, 0.8693], ["P", 0.6196, 0.4423, 0.9089], ["O", 0.3327, 0.3094, 0.5707], ["O", 0.2096, 0.6032, 0.9619], ["O", 0.5108, 0.2397, 0.8409], ["P", 0.9747, 0.786, 0.6662], ["O", 0.6705, 0.0099, 0.9219], ["O", 0.5053, 0.5891, 0.6445], ["P", 0.7037, 0.6474, 0.8501], ["O", 0.1918, 0.6673, 0.7475], ["O", 0.7553, 0.2078, 0.7052], ["N", 0.3392, 0.1702, 0.9653], ["O", 0.0294, 0.6286, 0.9343], ["P", 0.0172, 0.4381, 0.83], ["O", 0.2081, 0.898, 0.9649], ["P", 0.3869, 0.5936, 0.6642], ["O", 0.5489, 0.1273, 0.8805], ["P", 0.834, 0.9464, 0.8516], ["O", 0.0383, 0.5277, 0.5808], ["O", 0.0114, 0.1753, 0.9195], ["N", 0.3499, 0.7721, 0.8543], ["O", 0.8342, 0.0433, 0.8282], ["O", 0.3244, 0.8904, 0.6209], ["O", 0.5769, 0.0321, 0.9652], ["Dy", 0.9568, 0.6438, 0.6163], ["O", 0.9007, 0.0254, 0.6123], ["Dy", 0.679, 0.364, 0.8132], ["O", 0.4458, 0.9813, 0.5793], ["O", 0.673, 0.5493, 0.8278], ["Dy", 0.3632, 0.3867, 0.6106], ["N", 0.4428, 0.1576, 0.7871], ["O", 0.1607, 0.5902, 0.8841], ["O", 0.0129, 0.5503, 0.7104], ["P", 0.0491, 0.5759, 0.7388], ["O", 0.4978, 0.3172, 0.9261], ["N", 0.1262, 0.2302, 0.6738], ["P", 0.7014, 0.6702, 0.594], ["O", 0.2258, 0.4666, 0.5947], ["O", 0.3347, 0.4534, 0.8867], ["O", 0.326, 0.1384, 0.876], ["Dy", 0.5415, 0.9279, 0.8844], ["P", 0.7427, 0.957, 0.6005], ["O", 0.4014, 0.7322, 0.6582], ["O", 0.5701, 0.5535, 0.908], ["P", 0.6469, 0.1498, 0.7266], ["P", 0.1996, 0.0241, 0.9536], ["O", 0.3744, 0.9638, 0.6804], ["O", 0.7566, 0.7986, 0.837], ["O", 0.9812, 0.988, 0.8591], ["N", 0.3103, 0.7138, 0.584], ["N", 0.0311, 0.398, 0.9311], ["P", 0.6848, 0.0105, 0.9505], ["O", 0.5471, 0.321, 0.6233], ["O", 0.5562, 0.5499, 0.5845], ["N", 0.7101, 0.8162, 0.5839], ["O", 0.8425, 0.1548, 0.9588], ["N", 0.9269, 0.4924, 0.7586], ["P", 0.0353, 0.1732, 0.6081], ["P", 0.2237, 0.7415, 0.8749], ["O", 0.0988, 0.2751, 0.9661], ["O", 0.1147, 0.7722, 0.8634], ["N", 0.766, 0.5044, 0.9209], ["O", 0.0662, 0.015, 0.9652], ["O", 0.0215, 0.2694, 0.63], ["N", 0.6472, 0.4799, 0.6641], ["P", 0.8909, 0.6479, 0.9327], ["P", 0.702, 0.0413, 0.8139], ["O", 0.7338, 0.4413, 0.7233], ["O", 0.795, 0.6603, 0.8718], ["N", 0.5718, 0.947, 0.8331]]}, "definitions": "The barrier for holes is the channel's valence edge less the insulator's, and that for electrons is the insulator's conduction edge less the channel's. By our own rule, the glass's valence edge passes over one filled level for every 20 anions, which in oxides usually puts it 0.2 to 0.7 eV under the highest, and with nitrogen can put it further. Its conduction edge passes over up to as many empty levels that are spread over fewer than ten atoms.", "run_times": ["r²SCAN and HSE06 on the channel's crystal in our DFT code (4 atoms): 11 s on 16 vCPUs (Intel Xeon).", "melt, quench and vibrations of the glass with PET-MAD, 6 runs (108 atoms): 1,789 to 2,422 s each on 4 vCPUs (AMD EPYC).", "r²SCAN relaxation of the glass in our DFT code, 5 runs (108 atoms): 237 to 2,821 s each on 16 vCPUs (AMD EPYC, Intel Xeon).", "levels of the glass in our DFT code, once with HSE06 and twice with dielectric-dependent PBE0, 5 runs (108 atoms): 216 to 279 s each on 16 vCPUs (AMD EPYC).", "r²SCAN relaxation of the glass in our DFT code, with no result: 539 s on 16 vCPUs (AMD EPYC).", "melt and quench of the insulator on the channel with PET-MAD, 10 runs (300 atoms): 807 to 5,906 s each on 16 vCPUs (AMD EPYC, Intel Xeon).", "r²SCAN relaxation of the stack in our DFT code, 10 runs (390 atoms): 455 to 2,543 s each on 16 vCPUs (AMD EPYC, Intel Xeon)."]}